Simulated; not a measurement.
{"formula": "Zr2Pd4GaAl", "space_group": "P-3m1", "property": "optical response and colour of a metal", "method": {"name": "r²SCAN", "program": "dft", "known_error": "In our tests on 21 metals, its reflectance near 633 nm missed the measured one by 4 percentage points in the median, but by 19 to 28 in copper, TiN and AuAl₂, and in an earlier test by 38 in VN."}, "notes": ["The spectrum is that of independent particles, without local fields or spin–orbit coupling. The free electrons' damping isn't calculated, but taken as 0.1 eV. The transitions between bands are smeared by 0.1 eV, and their lifetimes, which would smooth peaks and dips, are left out.", "A reflectance is a flat surface's at normal incidence, and the colour is that of its mirror reflection in daylight. They and ε are means over polarisations. The film is free-standing and has that mean ε, and the sunlight is AM1.5G. The sphere is far smaller than the wavelength, and a value for a range is a mean over photon energy. The dip is the lowest clear local minimum from 390 to 750 nm, and its place is only rough.", "The lowest plasmon is taken as the first energy at which ε₁ rises through zero with an ε₂ under 2, or under 5 if that zero is sharp. The strongest peak of energy loss can lie far higher. Over 8 eV ε₁ often grazes zero, so the plasmon can be many eV wide, and another zero could have counted. Its energy hasn't been tested against measurement."], "structure": {"cell": {"a": 4.288, "c": 8.571}, "sites": [["Zr", "2d", "1/3", "2/3", 0.2491], ["Pd", "2d", "1/3", "2/3", 0.5847], ["Pd", "2d", "1/3", "2/3", 0.913], ["Ga", "1a", 0, 0, 0], ["Al", "1b", 0, 0, 0.5]], "relaxed_in": "r²SCAN", "starting_structure": "a calculated one from the Open Quantum Materials Database"}, "values": {"unscreened_plasma_energy_of_free_electrons_eV": 4.56, "least_unscreened_plasma_energy_over_polarisations_eV": 3.58, "polarisation_of_plasmon_and_onset": "across c", "lowest_plasmon_eV": 13.77, "interband_onset_eV": null, "reflectance_percent": {"450 nm": 52, "550 nm": 45, "633 nm": 37, "650 nm": 35}, "permittivity_at_633_nm": {"ε1": 11, "ε2": 9.7}, "dip_in_reflectance": {"wavelength_nm": 700, "reflectance_percent": 31}, "interband_ε2": {"0.5 eV": 27, "0.75 eV": 31, "1 eV": 21, "1.25 eV": 13, "1.5 eV": 11, "2 eV": 10, "3 eV": 14, "5 eV": 8.3}, "colour_CIELAB": {"L*": 73, "a*": -4, "b*": -7, "C*": 8}, "sunlight_absorbed_by_an_opaque_piece_percent": 48, "daylight_through_a_10_nm_film_percent": 27, "width_of_hyperbolic_range_eV": 0.0, "absorption_of_a_small_sphere_in_water_um2_per_um3": {"400 to 700 nm": 11, "700 to 1350 nm": 9.5}, "mean_interband_ε2_from_800_to_2500_nm": 20}, "ground_state": {"method": "r²SCAN", "program": "dft", "energy_above_hull_meV_per_atom": 32, "magnetic_order": "none"}, "notes_on_the_results": {"notes": ["The free electrons' plasma energy is 4.56 eV (5.0 across c and 3.6 along c). The plasmon is given for light polarised across c, where the crystal conducts best. That polarisation's ε₁ first rises through zero at 1.65 eV, but with an ε₂ of 6.8 that is too damped to count as a plasmon. The lowest zero that is sharp, or has little loss, is the plasmon at 13.77 eV. By axis, the lowest plasmons are: none under 8 eV (a zero at 1.65 eV is too damped) across c and 5.77 eV (a zero at 0.68 eV is too damped) along c.", "Up to 8 eV, the mean ε₂ of the transitions between bands has a local peak of 21 at 2.6 eV. For light polarised across c, the ε₂ of the transitions between bands is already over 1 at 0.3 eV, the lowest energy that is looked at, so no onset is given. A clear window, in which it stays under 1 just above the plasmon, is looked for only where the plasmon lies under 5 eV.", "At 633 nm, depending on the polarisation, it reflects 36% across c and 39% along c, a contrast of 3 points.", "Between 0.5 and 5 eV, a small sphere of it in water absorbs with its most prominent peak at 1.61 eV, where its cross-section for each volume is 17 μm² per μm³ and ε is −1.2 + 7.3i for the polarisation that absorbs most. By 5 eV that cross-section has risen further, to 62. The sphere's plasmon needs ε₁ near −3.5 and a small ε₂.", "From 0.68 eV to 1.65 eV, ε₁ is negative for one polarisation and positive for another, and that is the widest of several such stretches. But to count as hyperbolic it has to be larger in size than ε₂ in both, and no such range is 0.05 eV wide. Within that stretch it comes nearest at 1.44 eV, where ε is −5.7 + 9.2i across c and 7.6 + 16i along c."]}, "run_times": {"this_property": ["r²SCAN single point with independent-particle optics (8 atoms, 500 k-points, 128 bands, k·p interpolation between the k-points): 76 s on 4 vCPUs (AMD EPYC)."]}}